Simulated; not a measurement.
{"formula": "CsRbGa2Br8", "space_group": "R-3", "property": "spin–orbit splittings at the band edges", "method": {"name": "r²SCAN with spin–orbit coupling", "program": "dft", "known_error": "In our tests on 11 semiconductors with no atom heavier than tellurium, r²SCAN's split-off energies were typically 5% under the measured ones (in Carrier and Wei, arXiv:cond-mat/0403409), while its gaps are usually too narrow, and its spin splittings have had only one test against measurement (Sakano et al., arXiv:1205.3005)."}, "notes": ["The bands, and so the gap, were made self-consistent with spin–orbit coupling, with no atom moved.", "The crystal has an inversion, which with time reversal keeps every level twofold, so no band's spins are split.", "The remaining notes are on the crystal's structure and ground state.", "The gap of a halide in r²SCAN+rVV10 is typically 25 to 35% too narrow, by our tests."], "values": {"r²SCAN_gap_without_the_coupling_eV": 4.22, "r²SCAN_gap_with_the_coupling_eV": 4.09, "valence_top_at": "Γ", "conduction_bottom_at": "Γ", "valence_spin_splitting_meV": 0, "valence_spin_splitting_coefficient_α_eV_Å": 0, "conduction_spin_splitting_meV": 0, "conduction_spin_splitting_coefficient_α_eV_Å": 0}, "structure": {"cell": {"a": 7.118, "c": 29.644}, "sites": [["Cs", "3a", 0, 0, 0], ["Rb", "3b", 0, 0, 0.5], ["Ga", "6c", 0, 0, 0.2582], ["Br", "6c", 0, 0, 0.3369], ["Br", "18f", -0.0047, 0.3994, 0.4355]], "relaxed_in": "r²SCAN+rVV10", "starting_structure": "a calculated one from the Alexandria database"}, "ground_state": {"method": "r²SCAN+rVV10", "program": "dft", "energy_above_hull_meV_per_atom": 11, "magnetic_order": "none"}, "notes_on_the_results": {"notes": ["Without the coupling, neither edge is a threefold level that lies clear of the other bands, so no split-off energy is given."]}, "run_times": {"this_property": ["r²SCAN single point, 2 runs (12 atoms): 11 s (25 k-points) and 18 s (81 k-points) on 4 vCPUs (Intel Xeon).", "r²SCAN single point with band energies (12 atoms, 25 k-points, bands at 50 k-points): 9 s on 16 vCPUs (Intel Xeon).", "r²SCAN single point with band energies (12 atoms, 25 k-points, bands at 3 k-points): 13 s on 4 vCPUs (Intel Xeon).", "r²SCAN+SOC single point with band energies (12 atoms, 25 k-points, with a search for the band edges over many further k-points): 24 s on 16 vCPUs (Intel Xeon).", "Together these used 12 vCPU-minutes."]}}